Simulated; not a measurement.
{"formula": "K2PdC2", "space_group": "P-3m1", "property": "spin–orbit splittings at the band edges", "method": {"name": "r²SCAN with spin–orbit coupling", "program": "dft", "known_error": "In our tests on 11 semiconductors with no atom heavier than tellurium, r²SCAN's split-off energies were typically 5% under the measured ones (in Carrier and Wei, arXiv:cond-mat/0403409), while its gaps are usually too narrow, and its spin splittings have had only one test against measurement (Sakano et al., arXiv:1205.3005)."}, "notes": ["The bands, and so the gap, were made self-consistent with spin–orbit coupling, with no atom moved.", "The crystal has an inversion, which with time reversal keeps every level twofold, so no band's spins are split.", "The remaining notes are on the crystal's structure and ground state.", "In an intermetallic compound, boride, carbide or silicide of a transition metal, the gap in r²SCAN can be too wide as well as too narrow."], "values": {"r²SCAN_gap_without_the_coupling_eV": 1.58, "r²SCAN_gap_with_the_coupling_eV": 1.5, "valence_top_at": "A", "conduction_bottom_at": "L", "valence_spin_splitting_meV": 0, "valence_spin_splitting_coefficient_α_eV_Å": 0, "conduction_spin_splitting_meV": 0, "conduction_spin_splitting_coefficient_α_eV_Å": 0}, "measured": ["Measured: optical gap 2.55 eV (at the absorption edge's inflection point, at an unstated temperature, by diffuse reflectance, on a powder)."], "structure": {"cell": {"a": 5.113, "c": 5.26}, "sites": [["K", "2d", "1/3", "2/3", 0.2826], ["Pd", "1a", 0, 0, 0], ["C", "2c", 0, 0, 0.38]], "relaxed_in": "r²SCAN", "starting_structure": "a calculated one from the Materials Project"}, "ground_state": {"method": "r²SCAN", "program": "dft", "energy_above_hull_meV_per_atom": 0, "magnetic_order": "none"}, "notes_on_the_results": {"notes": ["Without the coupling, neither edge is a threefold level that lies clear of the other bands, so no split-off energy is given."]}, "run_times": {"this_property": ["r²SCAN+SOC single point with band energies (5 atoms, 5×5×5 k-mesh, with a search for the band edges over many further k-points): 6 s on 16 vCPUs (AMD EPYC)."]}}